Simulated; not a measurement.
{"formula": "Rb3Pa2UN6", "space_group": "C2/m", "property": "refractive index and optical absorption", "method": {"name": "r²SCAN by independent particles, moved to HSE06's gap, without excitons, local fields, phonons or spin–orbit coupling", "program": "dft", "known_error": "We have no test on magnets, and in our tests on 54 other crystals with direct gaps over 1.2 eV, it missed the refractive index measured below the gap by 3% on average."}, "notes": ["Spin–orbit coupling, which is left out, splits a partly filled f shell, and may change the gap and this spectrum markedly.", "The onsets share the error of HSE06's gap. We have no test on such magnets, and in our tests on four magnetic dioxides of actinides HSE06 missed the measured gap by 0.3 eV on average.", "The remaining notes are on the crystal's structure and ground state.", "Few compounds of Pa have been made, so a missing competing phase is likelier than usual.", "A partly filled 5f shell has several states in r²SCAN, and a calculation can end in one that is up to 0.1 eV per atom above the lowest, with another gap and another ranking of the magnetic orders. In our tests against measurement, r²SCAN bound U₂N₃ too strongly, by 0.12 to 0.15 eV per atom, though it had UN's formation energy right.", "The ground state's moments on uranium are the spins alone, without the orbital moments that spin–orbit coupling brings. The real moments on uranium, and their order, may be quite different, or they may vanish.", "r²SCAN puts the filled 5f levels of uranium too high and the empty ones too low, so the real gap may be much wider than r²SCAN's.", "With spin–orbit coupling a gap in r²SCAN is usually too narrow, so it needn't be nearer the real one than the gap without.", "r²SCAN can choose the wrong magnetic order, or give one to a crystal that really has none."], "caution": "The crystal's structure or ground state is in some doubt; see the notes after the results.", "values": {"refractive_index_at_long_wavelengths": 2.29, "electronic_permittivity": 5.24, "refractive_index_at_589_nm": 2.38, "refractive_index_at_589_nm_by_polarisation": {"perpendicular to the ab plane": 2.15, "along a": 2.49, "along b": 2.49}, "birefringence_at_long_wavelengths": 0.306, "birefringence_at_589_nm": 0.347, "abbe_number": 17, "onset_of_direct_absorption_at_1_per_μm_eV": 2.99, "onset_above_band_gap_eV": 0.22, "onset_of_direct_absorption_at_10_per_μm_eV": 4.54, "direct_absorption_at_589_nm_per_μm": 0, "efficiency_of_an_ideal_solar_cell_0.5_μm_thick_by_direct_absorption_percent": 3.9}, "structure": {"cell": {"a": 6.22, "b": 10.773, "c": 7.015, "beta": 107.19}, "sites": [["Rb", "2a", 0, 0, 0], ["Rb", "4g", 0, 0.3342, 0], ["Pa", "4h", 0, 0.1667, 0.5], ["U", "2d", 0, 0.5, 0.5], ["N", "4i", 0.2205, 0, 0.6523], ["N", "8j", 0.2158, 0.3349, 0.6523]], "relaxed_in": "r²SCAN", "starting_structure": "a calculated one from the Alexandria database"}, "ground_state": {"method": "r²SCAN", "program": "dft", "energy_above_hull_meV_per_atom": 3, "magnetic_order": "ferromagnetic", "kind_of_order_is_decided_in_this_method": false}, "notes_on_the_results": {"notes": ["Every transition is moved up by 1.74 eV, which makes the least direct gap 2.93 eV, as in HSE06. The band gap in HSE06 is 2.77 eV, and without a phonon or the flip of a spin nothing is absorbed between the two.", "The transition across r²SCAN's least direct gap, at Γ, is forbidden or nearly so: its Kane energy 2|p|²/m is under 0.01 eV. The first transition at that point whose mean Kane energy is 1 eV or more lies 2.48 eV higher.", "The polarisations' onsets lie close together: their spread, from where one reaches 1 per μm to where all do, is 0.04 eV.", "Up to 10 eV, the mean ε₂, smoothed by 0.1 eV, has peaks of 0.92 at 3.2 eV and 7.1 at 5.6 eV.", "Sunlight (AM1.5G) offers 3.3 mA/cm² above the band gap of 2.77 eV, of which a film 500 nm thick on a mirror, with no reflection at its front, absorbs 1.7 by direct transitions. With only the radiative loss of a perfect absorber with that gap, a film's efficiency would be 3.9%. That is as uncertain as the absorption near the edge.", "The shift exceeds the gap that it corrects, so the strength of the absorption near the edge is uncertain. Where that absorption is strong, the index is uncertain too, even at long wavelengths. In a magnet one shift for all transitions is crude, and those within an ion's own shell, which colour many such crystals, are missing. With Pa and uranium, spin–orbit coupling could lower the edge by anything from almost nothing to about 1.2 eV, and no value from this spectrum is corrected for that. If p, d or f levels of Pa and uranium form a band edge, spin–orbit coupling mixes them, which can brighten a weak or forbidden transition, though not one that parity forbids. r²SCAN misplaces the f levels of Pa and uranium, so the transitions from or to them are unreliable.", "The remaining notes are on the crystal's structure and ground state.", "The magnetic order is undecided, since the lowest states are too close to rank with confidence.", "The gap depends on the order: in r²SCAN and on the same k-points, another state, with opposed spins and no net moment, has a gap that is 0.13 eV wider."]}, "run_times": {"this_property": ["HSE06 single point with band energies, 2 runs (12 atoms, 36 k-points, bands at 4 k-points, spin-polarised): 93 s to 3.0 min each on 16 vCPUs.", "PBEsol+U single point, 2 runs (12 atoms, 18 k-points, spin-polarised): 20 to 22 s each on 4 vCPUs (Intel Xeon).", "PBEsol+U search for the lowest filling of the orbitals (12 atoms, 18 k-points, spin-polarised, light settings): 19 s on 4 vCPUs (Intel Xeon).", "r²SCAN single point with independent-particle optics, 2 runs (12 atoms, 192 k-points, spin-polarised): 20 s (1 k-point for the optics, 53 empty bands) and 3.8 min (81 empty bands, k·p interpolation between the k-points) on 16 vCPUs (AMD EPYC).", "Together these used 2.4 vCPU-hours."]}}